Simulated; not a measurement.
{"formula": "Na2MgSiO4", "space_group": "Pc", "property": "shifts of the vibrations at Γ with pressure", "method": {"name": "harmonic modes at Γ, from force constants by perturbation theory in r²SCAN, in cells with 2% less and more volume, with the shape and atoms relaxed", "program": "The DFT code, with our own scripts for the modes and their slopes", "known_error": "In our tests on 14 insulators without moments, half of 62 measured slopes, all under 10 cm⁻¹ per GPa, were met within 0.4, and nine in ten within 1.1."}, "notes": ["A Grüneisen parameter is −d ln ν/d ln V, and a slope is that times the frequency over the bulk modulus, both at zero pressure and 0 K.", "In our tests, two codes' Grüneisen parameters differed by up to 0.15 for lines above 170 cm⁻¹, and mostly by up to 0.4 for those from 90 to 150, and none under 90 was compared. For a line near 90 cm⁻¹ that pressure softens fast, they were −5.9 and −4.4.", "Polar modes are taken at their transverse frequencies.", "The cell's angles change too, so the axes' changes needn't add up to the volume's.", "The remaining notes are on the crystal's structure and ground state.", "The gap in r²SCAN is typically 20 to 30% too narrow, by our tests."], "values": {"highest_mode_slope_cm-1_per_GPa": 6.3, "highest_mode_gruneisen_parameter": 0.52, "least_gruneisen_parameter_of_modes_from_50_cm-1": -0.3, "modes": [{"frequency_cm-1": 117, "symmetry": "A″", "allowed_in": "Raman and infrared", "gruneisen_parameter": 0.1, "slope_cm-1_per_GPa": 0.1, "kinetic_energy_and_motion": "O 51%, Na 32%"}, {"frequency_cm-1": 127, "symmetry": "A′", "allowed_in": "Raman and infrared", "gruneisen_parameter": -0.3, "slope_cm-1_per_GPa": -0.5, "kinetic_energy_and_motion": "Na 55%, O 33%"}, {"frequency_cm-1": 132, "symmetry": "A″", "allowed_in": "Raman and infrared", "gruneisen_parameter": -0.1, "slope_cm-1_per_GPa": -0.2, "kinetic_energy_and_motion": "O 46%, Na 40%"}, {"frequency_cm-1": 158, "symmetry": "A″", "allowed_in": "Raman and infrared", "gruneisen_parameter": 2.3, "slope_cm-1_per_GPa": 4.5, "kinetic_energy_and_motion": "Na 94%"}, {"frequency_cm-1": 175, "symmetry": "A′", "allowed_in": "Raman and infrared", "gruneisen_parameter": 0.16, "slope_cm-1_per_GPa": 0.3, "kinetic_energy_and_motion": "O 50%, Na 34%"}, {"frequency_cm-1": 186, "symmetry": "A″", "allowed_in": "Raman and infrared", "gruneisen_parameter": 0.54, "slope_cm-1_per_GPa": 1.3, "kinetic_energy_and_motion": "O 57%, Na 34%"}, {"frequency_cm-1": 189, "symmetry": "A′", "allowed_in": "Raman and infrared", "gruneisen_parameter": 2.7, "slope_cm-1_per_GPa": 6.5, "kinetic_energy_and_motion": "Na 74%, O 20%"}, {"frequency_cm-1": 190, "symmetry": "A″", "allowed_in": "Raman and infrared", "gruneisen_parameter": 1.04, "slope_cm-1_per_GPa": 2.5, "kinetic_energy_and_motion": "Na 73%, O 17%"}, {"frequency_cm-1": 194, "symmetry": "A′", "allowed_in": "Raman and infrared", "gruneisen_parameter": 0.7, "slope_cm-1_per_GPa": 1.7, "kinetic_energy_and_motion": "Na 68%, O 20%"}, {"frequency_cm-1": 211, "symmetry": "A″", "allowed_in": "Raman and infrared", "gruneisen_parameter": 1.25, "slope_cm-1_per_GPa": 3.3, "kinetic_energy_and_motion": "O 45%, Na 23%, Si 18%"}, {"frequency_cm-1": 213, "symmetry": "A′", "allowed_in": "Raman and infrared", "gruneisen_parameter": 2.28, "slope_cm-1_per_GPa": 6.1, "kinetic_energy_and_motion": "Na 84%"}, {"frequency_cm-1": 224, "symmetry": "A″", "allowed_in": "Raman and infrared", "gruneisen_parameter": 1.99, "slope_cm-1_per_GPa": 5.6, "kinetic_energy_and_motion": "Na 66%, O 19%"}, {"frequency_cm-1": 224, "symmetry": "A′", "allowed_in": "Raman and infrared", "gruneisen_parameter": 2.54, "slope_cm-1_per_GPa": 7.2, "kinetic_energy_and_motion": "Na 72%"}, {"frequency_cm-1": 231, "symmetry": "A″", "allowed_in": "Raman and infrared", "gruneisen_parameter": 1.4, "slope_cm-1_per_GPa": 4.1, "kinetic_energy_and_motion": "Na 58%, O 32%"}, {"frequency_cm-1": 245, "symmetry": "A′", "allowed_in": "Raman and infrared", "gruneisen_parameter": 1.61, "slope_cm-1_per_GPa": 5.0, "kinetic_energy_and_motion": "O 49%, Na 40%"}, {"frequency_cm-1": 247, "symmetry": "A″", "allowed_in": "Raman and infrared", "gruneisen_parameter": 2.74, "slope_cm-1_per_GPa": 8.6, "kinetic_energy_and_motion": "Na 70%, O 27%"}, {"frequency_cm-1": 254, "symmetry": "A′", "allowed_in": "Raman and infrared", "gruneisen_parameter": 1.53, "slope_cm-1_per_GPa": 4.9, "kinetic_energy_and_motion": "O 50%, Na 39%"}, {"frequency_cm-1": 284, "symmetry": "A′", "allowed_in": "Raman and infrared", "gruneisen_parameter": 2.09, "slope_cm-1_per_GPa": 7.5, "kinetic_energy_and_motion": "Na 58%, O 29%"}, {"frequency_cm-1": 290, "symmetry": "A″", "allowed_in": "Raman and infrared", "gruneisen_parameter": 1.42, "slope_cm-1_per_GPa": 5.2, "kinetic_energy_and_motion": "O 42%, Na 28%, Mg 20%"}, {"frequency_cm-1": 309, "symmetry": "A″", "allowed_in": "Raman and infrared", "gruneisen_parameter": 1.94, "slope_cm-1_per_GPa": 7.6, "kinetic_energy_and_motion": "O 53%, Na 29%"}, {"frequency_cm-1": 332, "symmetry": "A′", "allowed_in": "Raman and infrared", "gruneisen_parameter": 1.06, "slope_cm-1_per_GPa": 4.5, "kinetic_energy_and_motion": "O 76%, Mg 16%"}, {"frequency_cm-1": 351, "symmetry": "A′", "allowed_in": "Raman and infrared", "gruneisen_parameter": 0.59, "slope_cm-1_per_GPa": 2.6, "kinetic_energy_and_motion": "O 66%, Mg 28%; bends SiO₄ groups"}, {"frequency_cm-1": 351, "symmetry": "A″", "allowed_in": "Raman and infrared", "gruneisen_parameter": 1.14, "slope_cm-1_per_GPa": 5.1, "kinetic_energy_and_motion": "O 50%, Mg 28%"}, {"frequency_cm-1": 384, "symmetry": "A′", "allowed_in": "Raman and infrared", "gruneisen_parameter": 1.22, "slope_cm-1_per_GPa": 5.9, "kinetic_energy_and_motion": "O 89%; turns SiO₄ groups"}, {"frequency_cm-1": 388, "symmetry": "A″", "allowed_in": "Raman and infrared", "gruneisen_parameter": 0.66, "slope_cm-1_per_GPa": 3.2, "kinetic_energy_and_motion": "O 85%; bends SiO₄ groups"}, {"frequency_cm-1": 394, "symmetry": "A′", "allowed_in": "Raman and infrared", "gruneisen_parameter": 0.81, "slope_cm-1_per_GPa": 4.0, "kinetic_energy_and_motion": "Mg 52%, O 35%"}, {"frequency_cm-1": 403, "symmetry": "A″", "allowed_in": "Raman and infrared", "gruneisen_parameter": 0.93, "slope_cm-1_per_GPa": 4.8, "kinetic_energy_and_motion": "Mg 47%, O 45%"}, {"frequency_cm-1": 424, "symmetry": "A′", "allowed_in": "Raman and infrared", "gruneisen_parameter": 0.84, "slope_cm-1_per_GPa": 4.5, "kinetic_energy_and_motion": "Mg 44%, O 40%, Si 16%"}, {"frequency_cm-1": 447, "symmetry": "A″", "allowed_in": "Raman and infrared", "gruneisen_parameter": 1.3, "slope_cm-1_per_GPa": 7.3, "kinetic_energy_and_motion": "Mg 52%, O 45%; stretches Mg–O"}, {"frequency_cm-1": 474, "symmetry": "A′", "allowed_in": "Raman and infrared", "gruneisen_parameter": 0.86, "slope_cm-1_per_GPa": 5.2, "kinetic_energy_and_motion": "O 88%; bends SiO₄ groups"}, {"frequency_cm-1": 486, "symmetry": "A″", "allowed_in": "Raman and infrared", "gruneisen_parameter": 0.46, "slope_cm-1_per_GPa": 2.8, "kinetic_energy_and_motion": "O 70%, Si 18%; bends SiO₄ groups"}, {"frequency_cm-1": 547, "symmetry": "A″", "allowed_in": "Raman and infrared", "gruneisen_parameter": 0.6, "slope_cm-1_per_GPa": 4.2, "kinetic_energy_and_motion": "O 72%, Si 21%; bends SiO₄ groups"}, {"frequency_cm-1": 553, "symmetry": "A′", "allowed_in": "Raman and infrared", "gruneisen_parameter": 0.81, "slope_cm-1_per_GPa": 5.7, "kinetic_energy_and_motion": "O 52%, Mg 27%, Si 21%; bends SiO₄ groups"}, {"frequency_cm-1": 557, "symmetry": "A″", "allowed_in": "Raman and infrared", "gruneisen_parameter": 0.81, "slope_cm-1_per_GPa": 5.7, "kinetic_energy_and_motion": "O 58%, Mg 24%, Si 18%; bends SiO₄ groups"}, {"frequency_cm-1": 563, "symmetry": "A′", "allowed_in": "Raman and infrared", "gruneisen_parameter": 0.64, "slope_cm-1_per_GPa": 4.6, "kinetic_energy_and_motion": "O 63%, Si 22%; bends SiO₄ groups"}, {"frequency_cm-1": 582, "symmetry": "A′", "allowed_in": "Raman and infrared", "gruneisen_parameter": 0.87, "slope_cm-1_per_GPa": 6.4, "kinetic_energy_and_motion": "O 62%, Si 19%, Mg 19%; bends SiO₄ groups"}, {"frequency_cm-1": 607, "symmetry": "A″", "allowed_in": "Raman and infrared", "gruneisen_parameter": 0.83, "slope_cm-1_per_GPa": 6.4, "kinetic_energy_and_motion": "O 70%, Mg 16%; bends SiO₄ groups"}, {"frequency_cm-1": 850, "symmetry": "A′", "allowed_in": "Raman and infrared", "gruneisen_parameter": 0.47, "slope_cm-1_per_GPa": 5.0, "kinetic_energy_and_motion": "O 98%; stretches Si–O symmetrically"}, {"frequency_cm-1": 861, "symmetry": "A″", "allowed_in": "Raman and infrared", "gruneisen_parameter": 0.51, "slope_cm-1_per_GPa": 5.6, "kinetic_energy_and_motion": "O 95%; stretches Si–O symmetrically"}, {"frequency_cm-1": 884, "symmetry": "A′", "allowed_in": "Raman and infrared", "gruneisen_parameter": 0.55, "slope_cm-1_per_GPa": 6.2, "kinetic_energy_and_motion": "O 58%, Si 42%; stretches Si–O antisymmetrically"}, {"frequency_cm-1": 897, "symmetry": "A′", "allowed_in": "Raman and infrared", "gruneisen_parameter": 0.57, "slope_cm-1_per_GPa": 6.5, "kinetic_energy_and_motion": "O 61%, Si 39%; stretches Si–O antisymmetrically"}, {"frequency_cm-1": 899, "symmetry": "A″", "allowed_in": "Raman and infrared", "gruneisen_parameter": 0.56, "slope_cm-1_per_GPa": 6.4, "kinetic_energy_and_motion": "O 58%, Si 42%; stretches Si–O antisymmetrically"}, {"frequency_cm-1": 903, "symmetry": "A′", "allowed_in": "Raman and infrared", "gruneisen_parameter": 0.51, "slope_cm-1_per_GPa": 5.9, "kinetic_energy_and_motion": "O 60%, Si 40%; stretches Si–O antisymmetrically"}, {"frequency_cm-1": 916, "symmetry": "A″", "allowed_in": "Raman and infrared", "gruneisen_parameter": 0.48, "slope_cm-1_per_GPa": 5.6, "kinetic_energy_and_motion": "O 59%, Si 41%; stretches Si–O antisymmetrically"}, {"frequency_cm-1": 951, "symmetry": "A″", "allowed_in": "Raman and infrared", "gruneisen_parameter": 0.52, "slope_cm-1_per_GPa": 6.3, "kinetic_energy_and_motion": "O 59%, Si 41%; stretches Si–O antisymmetrically"}], "bulk_modulus_GPa": 79, "percent_change_of_axes_for_1_percent_of_volume": {"a": 0.43, "b": 0.4, "c": 0.26}}, "structure": {"cell": {"a": 5.246, "b": 5.491, "c": 8.725, "beta": 126.8}, "sites": [["Na", "2a", 0, 0.1702, 0], ["Na", "2a", 0.2516, 0.3161, 0.7553], ["Mg", "2a", 0.735, 0.3147, 0.2494], ["Si", "2a", 0.483, 0.1864, 0.502], ["O", "2a", 0.1458, 0.2122, 0.4729], ["O", "2a", 0.4328, 0.2893, 0.3095], ["O", "2a", 0.5873, 0.1016, 0.0321], ["O", "2a", 0.7544, 0.3436, 0.6928]], "relaxed_in": "r²SCAN", "starting_structure": "a measured one from the Crystallography Open Database"}, "ground_state": {"method": "r²SCAN", "program": "dft", "energy_above_hull_meV_per_atom": 0, "magnetic_order": "none"}, "notes_on_the_results": {"notes": ["A separate calculation of its harmonic spectrum, by frozen waves, found no imaginary mode at its own wavevectors."]}, "run_times": {"this_property": ["r²SCAN relaxation in a fixed cell, 9 runs (16 atoms, 200 k-points): from 16 s to 33 s (both of those: 2 steps) on 16 vCPUs (AMD EPYC), summing to 4.0 min.", "r²SCAN DFPT Γ-point phonons with their ground state, 3 runs (16 atoms, 54 k-points): 16 to 21 s each on 16 vCPUs (AMD EPYC), summing to 57 s.", "Together these used 79 vCPU-minutes."]}}